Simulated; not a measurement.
{"formula": "RbNa2PuI6", "space_group": "R3", "property": "band gap", "method": {"name": "HSE06, without phonons or spin–orbit coupling", "program": "dft", "known_error": "We have no test on such magnets, and in our tests on four magnetic dioxides of actinides HSE06 missed the measured gap by 0.3 eV on average."}, "notes": ["The least direct gap is taken within one spin.", "Spin–orbit coupling, which is left out, splits a partly filled f shell, and may change this gap markedly.", "Coordinates of k are in the reciprocal axes of the conventional cell.", "The remaining notes are on the crystal's structure and ground state.", "A partly filled 5f shell has several states in r²SCAN, and a calculation can end in one that is up to 0.1 eV per atom above the lowest, with another gap and another ranking of the magnetic orders.", "r²SCAN puts the filled 5f levels of plutonium too high and the empty ones too low, so the real gap may be much wider than r²SCAN's, as it was by 1.5 to 2 eV in our tests of three dioxides.", "r²SCAN+rVV10 can choose the wrong magnetic order, or give one to a crystal that really has none."], "caution": "The crystal's structure or ground state is in some doubt; see the notes after the results.", "values": {"band_gap_eV": 2.88, "gap_type": "indirect", "valence_top_at": "Γ", "conduction_bottom_at": "zone-boundary point k = (0, 0.5, 1)", "least_direct_gap_eV": 2.93, "least_direct_gap_at": "Γ", "band_gap_with_spin_orbit_eV": null}, "structure": {"cell": {"a": 8.097, "c": 22.277}, "sites": [["Rb", "3a", 0, 0, 0], ["Na", "3a", 0, 0, 0.1924], ["Na", "3a", 0, 0, 0.7086], ["Pu", "3a", 0, 0, 0.5212], ["I", "9b", 0.0077, 0.3382, 0.1138], ["I", "9b", 0.076, 0.7335, 0.2765]], "relaxed_in": "r²SCAN+rVV10", "starting_structure": "a calculated one from the Alexandria database"}, "ground_state": {"method": "r²SCAN+rVV10", "program": "dft", "energy_above_hull_meV_per_atom": 44, "band_gap_eV": 1.05, "band_gap_with_spin_orbit_eV": 0.9, "magnetic_order": "ferromagnetic", "kind_of_order_is_decided_in_this_method": false}, "notes_on_the_results": {"notes": ["Both edges belong to the majority spin.", "HSE06 with spin–orbit coupling isn't set up here for magnets. The change that the coupling makes in r²SCAN+rVV10 would leave a gap of 2.73 eV, but what it does to this partly filled shell there needn't hold in HSE06.", "The remaining notes are on the crystal's structure and ground state.", "The ground state's moments on plutonium are the spins alone, without the orbital moments that spin–orbit coupling brings. The real moments on plutonium, and their order, may be quite different, or they may vanish.", "The magnetic order is undecided, since the lowest states are too close to rank with confidence.", "A distortion to a lower symmetry shifts atoms by up to 0.03 Å, which is averaged out in the structure that is given."]}, "run_times": {"this_property": ["HSE06 single point with band energies, 2 runs (10 atoms, 3×3×3 k-mesh, bands at 7 k-points, spin-polarised): 25 to 34 min each on 16 vCPUs (Intel Xeon).", "PBEsol+U single point, 2 runs (10 atoms, 8 k-points, spin-polarised): 25 to 76 s each on 4 vCPUs (Intel Xeon).", "PBEsol+U search for the lowest filling of the orbitals (10 atoms, 8 k-points, spin-polarised, light settings): 2.1 min on 4 vCPUs (Intel Xeon).", "Together these used 16 vCPU-hours."]}}